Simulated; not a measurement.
{"formula": "Sc5Pt2Au2", "space_group": "Cmce", "property": "plasma frequency and Fermi velocity", "method": {"name": "r²SCAN", "program": "The DFT code and BoltzTraP2 26.3.1", "known_error": "In our tests on 28 metals, its plasma frequencies missed the measured ones by 13% in the median and were mostly too high, most of all in the magnets Fe and FeSn, at 1.7 and 2.6 times the measured."}, "notes": ["BoltzTraP2 interpolated the bands from 707 irreducible k-points. The sums over the Fermi surface are at 300 K, without spin–orbit coupling. The plasma frequency is Drude's, unscreened. All electrons are taken to have one mean free path λ, which isn't calculated. Correlations that make electrons heavier are left out.", "These are the figures of the magnetic order that is given, and can change much with that order."], "caution": "The crystal's structure or ground state is in some doubt; see the notes after the results.", "values": {"plasma_frequency_eV": 2.46, "rms_fermi_velocity_1e5_m_per_s": 2.46, "resistivity_times_mean_free_path_1e-16_ohm_m2": 21.7, "lowest_plasma_frequency_eV": 2.13, "highest_plasma_frequency_eV": 2.76, "resistivity_times_mean_free_path_along_best_axis_1e-16_ohm_m2": 18.5, "resistivity_times_mean_free_path_along_worst_axis_1e-16_ohm_m2": 26.7, "spin_polarisation_of_current_percent": -4}, "structure": {"cell": {"a": 15.085, "b": 6.875, "c": 6.98}, "sites": [["Sc", "4a", 0, 0, 0], ["Sc", "16g", 0.1354, 0.1748, 0.3274], ["Pt", "8f", 0, 0.1351, 0.6379], ["Au", "8d", 0.2122, 0, 0]], "relaxed_in": "r²SCAN", "starting_structure": "a calculated one from the Alexandria database"}, "ground_state": {"method": "r²SCAN", "program": "dft", "energy_above_hull_meV_per_atom": 39, "magnetic_order": "ferromagnetic"}, "notes_on_the_results": {"notes": ["The plasma frequency is 2.76 eV along c, 2.46 along b and 2.13 along a, with a root mean square of 2.46.", "The resistivity times λ is 18.5 × 10⁻¹⁶ Ω m² along c, 21.5 along b and 26.7 along a, with a harmonic mean of 21.7.", "The mean plasma frequency is 1.70 eV for the majority spin and 1.78 eV for the minority spin, which add in squares. In these sums the two spins have 0.38 and 0.39 states per eV and atom, with root-mean-square velocities of 2.43 and 2.49 × 10⁵ m/s. With one relaxation time, the current's spin polarisation is 4%, in favour of the minority spin.", "The remaining notes are on the crystal's structure and ground state.", "DFT often gives a metal weak moments that the real one lacks, so this one's may not be real."]}, "run_times": {"this_property": ["r²SCAN single point with band energies, 8 runs (18 atoms, 300 k-points, spin-polarised): from 56 s (bands at 42 k-points) to 4.0 min (bands at 320 k-points) on 16 vCPUs, summing to 17 min.", "BoltzTraP2, band interpolation and Boltzmann transport, 4 runs (18 atoms, 20 bands): from 4 s (42 irreducible k-points) to 9 s (707 irreducible k-points) on 4 vCPUs (Intel Xeon), summing to 23 s.", "Together these used 4.5 vCPU-hours."]}}